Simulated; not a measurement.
{"formula": "Ge2SiS4", "space_group": "P2_1/c", "property": "point defect", "of": {"defect": "Si on Ge's site", "site": ["Ge", "4e", 0.0347, 0.1679, 0.2803]}, "method": {"name": "r²SCAN+rVV10 supercell at one k-point, searched from several starting structures in PBEsol, corrected for its size, and set against HSE06's band edges", "program": "VASP 6.6.1, with our DFT code for the band edges and the permittivity, and pydefect 0.10.1 for the correction"}, "notes": ["Charges from +2 to −2 were calculated, in a supercell of 56 atoms whose images lie 10.9 Å apart. There, at one mean-value k-point, away from Γ, VASP relaxed 18 defect structures with PBEsol, and then, with r²SCAN+rVV10, the best at each charge that the defect held. A relaxation stops, often at its first step in the second functional, once it is predicted to gain under 4 meV more in the first or 8 meV in the second, and that gain is counted. One that runs out of steps may have up to 50 meV left. The size correction (after Kumagai and Oba) uses a static permittivity of 11.1 to 12.5 by axis. Of two sites it is on the one that is lowest at a charge of 0, by 0.05 eV in PBEsol. Its other charges were started only there, and on another site its levels may differ.", "An electron that might trap itself beside it wasn't sought. Only the nearest neighbours are listed, so longer bonds may be left out.", "The remaining notes are on the crystal's structure and ground state.", "The gap in r²SCAN+rVV10 is typically 20 to 30% too narrow, by our tests."], "caution": "Some of these results are doubtful; see the notes after them.", "values": {"stable_charges": null, "transition_levels": null, "formation_energy_with_fermi_level_at_valence_band_top_eV": null, "formation_energy_with_fermi_level_in_mid_gap_eV": null}, "structure": {"cell": {"a": 8.015, "b": 8.38, "c": 10.923, "beta": 117.37}, "sites": [["Ge", "4e", 0.0347, 0.1679, 0.2803], ["Ge", "4e", 0.4754, 0.747, 0.9026], ["Si", "4e", 0.1997, 0.7179, 0.5298], ["S", "4e", 0.0659, 0.1902, 0.6043], ["S", "4e", 0.1939, 0.6237, 0.7101], ["S", "4e", 0.2487, 0.5411, 0.4064], ["S", "4e", 0.4319, 0.6296, 0.0857]], "relaxed_in": "r²SCAN+rVV10", "starting_structure": "a guess, made by putting other elements into another crystal's structure, and relaxing or resizing it with learned potentials"}, "ground_state": {"method": "r²SCAN+rVV10", "program": "our DFT code", "energy_above_hull_meV_per_atom": 56, "magnetic_order": "none"}, "notes_on_the_results": {"notes": ["The band edges are HSE06's, by our DFT code, 3.0 eV apart. Aligned by the mean electrostatic potential, HSE06's valence-band top lies 0.28 eV below r²SCAN+rVV10's, and its conduction-band bottom 0.27 eV above r²SCAN+rVV10's, whose gap is 2.49 eV with the supercell's settings. Unless it is said below, a deep level stays put while those edges move, so its depth changes by that edge's shift.", "The defect's levels aren't settled, since at a charge of +2 the whole cell rearranged. Started from the same rearrangement, the perfect supercell gains nothing that matters in PBEsol, so the rearrangement is the defect's own, and reaches too far for this cell.", "The study goes on without counting those runs of the defect, so none of the numbers below is settled. That leaves no calculated state at a charge of +2, though one there may be stable. It may lie far lower, so any formation energy below may be far too high, and any charge beyond those that were calculated is a guess. As the Fermi level rises through the gap, the defect's charge goes from +1 to 0, then −1, then −2. (+1/0) lies 0.44 eV above the valence-band top and 2.60 eV below the conduction-band bottom: its hole traps itself on a single Ge (one with 2 S neighbours). That comes from the closed shell's own orbital, counted from the band edge, which avoids the self-interaction that spreads such a carrier. This level moves with that edge, so HSE06's shift is no part of its depth. In our tests a carrier that spreads this far over its neighbours came out 0.2 to 0.3 eV too deep in a cell of the usual size. This study doesn't try the perfect crystal, which may trap a hole as deeply by itself. (0/−1) lies 2.30 eV above the valence-band top and 0.75 eV below the conduction-band bottom. (−1/−2) lies 2.62 eV above the valence-band top and 0.42 eV below the conduction-band bottom.", "At a charge of 0, it has 3 S at 2.18 to 2.30 Å, where Ge had 3 S at 2.37 to 2.57 Å, and one Ge atom has moved 1.3 Å towards the defect's site. At a charge of −1, with one unpaired electron and 62% of the atoms' spin on one Si and one Ge, it has 2 S at 2.20 to 2.35 Å and 1 Ge at 2.60 Å, where Ge had 3 S at 2.37 to 2.57 Å (of which 1 S is now 2.71 Å away), and one Ge atom has moved 1.3 Å towards the defect's site. At a charge of −2, it has 2 S at 2.24 to 2.38 Å and 1 Ge at 2.50 Å, where Ge had 3 S at 2.37 to 2.57 Å (of which 1 S is now 2.94 Å away), and one Ge atom has moved 1.3 Å towards the defect's site. At a charge of +1 the defect has the trapped hole. 34% of its orbital is on one Ge, with 22% in all on two S and 10% on one Si nearby. The Ge's 2 bonds to S, of 2.41 to 2.58 Å, shorten by between 0.06 and 0.16 Å. The Ge moves 0.42 Å relative to those neighbours. Another bond of 2.73 Å, between one Ge and one Si, shortens by 0.16 Å.", "Formation energy, not settled: 1.50 eV with the Fermi level in mid-gap (1.06 eV at the valence-band top and 0.34 eV at the conduction-band bottom), under the conditions of growth that favour the defect most, with chemical potentials, counted from the elements at 0 K, of −1.06 eV for Si and 0.00 eV for Ge, in equilibrium with solid GeSiS₄ from Alexandria and solid SiS₂ from the Materials Project. These energies put the crystal 56 meV per atom above its competing phases of other formulas, so it is taken as level with them, which narrows the chemical potentials' range or fixes them.", "At a charge of −1 the defect can capture a hole from the valence-band top, which frees 2.30 eV. Its luminescence isn't settled, since its levels aren't, so these numbers are only for information. The atoms then move, by 4.6 amu^½ Å in mass-weighted distance, and give 0.68 eV to phonons, so the emission peaks at 1.62 eV. Of that relaxation, 0.13 eV is the correction for the cell's size, mostly for the ions' polarisation beyond it. The motion and its forces are only those within the cell. By the forces that set off that motion, the phonons' mean energy is 26 meV, and so the Huang–Rhys factor is 26. That makes the band 0.31 eV wide at half its height in the cold, and 0.46 eV at 300 K. The two states' parabolas cross 0.97 eV up, which is the classical barrier to capture without light. Any error in HSE06's gap passes into these energies.", "At a charge of +2 and −2 at least one starting structure didn't settle, or rearranged the whole cell, and is left out.", "These further numbers aren't settled. A state at a charge of +2 isn't counted, since the whole cell rearranged. If it is counted, then by r²SCAN+rVV10's own states, at +2, +1, 0, −1 and −2, without the trapped one, (+2/0) lies 0.87 eV above the valence-band top."], "on_the_method": {"known_error": "This sort of defect wasn't checked systematically, but donors' levels deeper than 0.1 eV were 0.4 eV from measured ones on average, and anion vacancies' 0.6 eV; formation energies were 0.5 eV off for Schottky and Frenkel pairs, nearly all in halides, and a like calculation of neutral oxygen vacancies was 0.8 eV off."}}, "run_times": {"this_property": ["Our DFT code, r²SCAN single point (28 atoms, 16 k-points): 12 s on 4 vCPUs (AMD EPYC).", "Our DFT code, r²SCAN single point (28 atoms, 60 k-points): 12 s on 16 vCPUs (AMD EPYC).", "Our DFT code, r²SCAN single point with band energies, 3 runs (28 atoms, 16 k-points): from 14 s (bands at 34 k-points) to 20 s (bands at 50 k-points) on 16 vCPUs (AMD EPYC), summing to 51 s.", "Our DFT code, HSE06 single point with band energies (28 atoms, 20 k-points, bands at 3 k-points): 3.9 min on 32 vCPUs (AMD EPYC).", "Our DFT code, r²SCAN single point with band energies (28 atoms, 30 k-points, bands at 4 k-points): 8 s on 16 vCPUs (AMD EPYC).", "Our DFT code, r²SCAN DFPT Γ-point phonons, permittivity and Born charges with their ground state (28 atoms, 24 k-points, further k-points of its own for the field's response): 1.9 min on 16 vCPUs (AMD EPYC).", "pydefect, finite-size charge corrections, 23 runs: 2 to 4 s each on 4 vCPUs (AMD EPYC), summing to 53 s.", "Its runs, timed or not, include those on the perfect crystal, and any on an element, but not those behind its hull of competing phases."]}}